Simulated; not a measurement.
{"series": "added O, on bare Ir(111)", "what_changes": "the coverage", "about": "These values are gathered from the members' own records, and the series may have further members that aren't given here. A pair of members is compared in the methods that have both. The methods disagree on it if two put it in opposite orders, each by more than any stated margin, and it's otherwise too close to tell if one is within that margin. Signs are counted likewise. A percentage is null where the mean size is within the margin. Agreement between methods doesn't show that they're right.", "quantities": [{"quantity": "the mean energy of 1/2 O₂(g) → O(surface), in eV", "methods_and_checks": ["r²SCAN+rVV10, on the lowest structures that a search on learned potentials and DFT's relaxations found. A mean or a change counts from the starting surface. RPBE and rev-vdW-DF2 are single points on the r²SCAN+rVV10 structures and lattice, and of those only rev-vdW-DF2 has dispersion. The cell keeps the untreated lattice, so a modified layer can be strained. Energies have no zero-point, thermal or spin–orbit terms, and none is a barrier. Against measurements, r²SCAN+rVV10 overbound atoms on metals by a mean 12% of their bonds (28% for halogens), where RPBE erred by 5%, and its shifts of levels were off by 38%. Both missed our marks."], "members": [{"member": "1.3 per nm², or 1/12 for each (1×1) cell of the unreconstructed face", "note": "The added atoms lie on the surface, and break none of its back bonds.", "r²SCAN+rVV10": -2.0, "RPBE": -1.46, "rev-vdW-DF2": -1.93}, {"member": "3.9 per nm², or 1/4 for each (1×1) cell of the unreconstructed face", "note": "The added atoms lie on the surface, and break none of its back bonds.", "r²SCAN+rVV10": -1.93, "RPBE": -1.39, "rev-vdW-DF2": -1.86}, {"member": "5.2 per nm², or 1/3 for each (1×1) cell of the unreconstructed face", "note": "The added atoms lie on the surface, and break none of its back bonds.", "r²SCAN+rVV10": -1.89, "RPBE": -1.34, "rev-vdW-DF2": -1.82}, {"member": "7.9 per nm², or 1/2 for each (1×1) cell of the unreconstructed face", "note": "The added atoms lie on the surface, and break none of its back bonds.", "r²SCAN+rVV10": -1.8, "RPBE": -1.21, "rev-vdW-DF2": -1.71}, {"member": "11.8 per nm², or 3/4 for each (1×1) cell of the unreconstructed face", "note": "Back bonds broken in the cell: 5. Added atoms that lie beneath a neighbour: 0. Atoms other than H, N, O, S and halogens that lie over 1.2 Å from the starting places that they best match: 1 Ir (up to 1.7 Å; 1 lifted by over 1.5 Å, and at most 1.5).", "r²SCAN+rVV10": -1.52, "RPBE": -0.95, "rev-vdW-DF2": -1.44}, {"member": "15.7 per nm², or 1 for each (1×1) cell of the unreconstructed face", "note": "Back bonds broken in the cell: 13. Added atoms that lie beneath a neighbour: 3. Atoms other than H, N, O, S and halogens that lie over 1.2 Å from the starting places that they best match: 2 Ir (up to 2.5 Å; 2 lifted by over 1.5 Å, and at most 2.5).", "r²SCAN+rVV10": -1.28, "RPBE": -0.77, "rev-vdW-DF2": -1.22}, {"member": "23.6 per nm², or 3/2 for each (1×1) cell of the unreconstructed face", "note": "Back bonds broken in the cell: 49. Added atoms that lie beneath a neighbour: 7. Atoms other than H, N, O, S and halogens that lie over 1.2 Å from the starting places that they best match: 4 Ir (up to 3.1 Å; 4 lifted by over 1.5 Å, and at most 2.6). New bonds among the surface's own atoms: 1 Ir–Ir. Its own record lists a doubt.", "r²SCAN+rVV10": -1.17, "RPBE": -0.63, "rev-vdW-DF2": -1.12}], "agreement": {"margin": 0.03, "all methods": {"on_each_member's_sign": {"agree": 7, "disagree": 0}, "on_each_pair's_order": {"agree": 21, "disagree": 0}}, "RPBE against r²SCAN+rVV10": {"on_each_member's_sign": {"agree": 7, "disagree": 0}, "on_each_pair's_order": {"agree": 21, "disagree": 0}, "mean_difference": 0.549, "mean_absolute_difference_as_percent_of_the_mean_size": 33.1, "mean_absolute_difference_in_changes_between_members_as_percent_of_their_mean_size": 7.5}, "rev-vdW-DF2 against r²SCAN+rVV10": {"on_each_member's_sign": {"agree": 7, "disagree": 0}, "on_each_pair's_order": {"agree": 21, "disagree": 0}, "mean_difference": 0.07, "mean_absolute_difference_as_percent_of_the_mean_size": 4.2, "mean_absolute_difference_in_changes_between_members_as_percent_of_their_mean_size": 3.8}}}, {"quantity": "the change of the work function, in eV", "methods_and_checks": [{"for": ["1.3 per nm², or 1/12 for each (1×1) cell of the unreconstructed face", "3.9 per nm², or 1/4 for each (1×1) cell of the unreconstructed face", "5.2 per nm², or 1/3 for each (1×1) cell of the unreconstructed face", "7.9 per nm², or 1/2 for each (1×1) cell of the unreconstructed face"], "about": "r²SCAN+rVV10, on the lowest structures that a search on learned potentials and DFT's relaxations found. A mean or a change counts from the starting surface. RPBE and rev-vdW-DF2 are single points on the r²SCAN+rVV10 structures and lattice, and of those only rev-vdW-DF2 has dispersion. The cell keeps the untreated lattice, so a modified layer can be strained. Energies have no zero-point, thermal or spin–orbit terms, and none is a barrier. Against measurements, r²SCAN+rVV10 overbound atoms on metals by a mean 12% of their bonds (28% for halogens), where RPBE erred by 5%, and its shifts of levels were off by 38%. Both missed our marks."}, {"for": ["11.8 per nm², or 3/4 for each (1×1) cell of the unreconstructed face", "15.7 per nm², or 1 for each (1×1) cell of the unreconstructed face", "23.6 per nm², or 3/2 for each (1×1) cell of the unreconstructed face"], "about": "r²SCAN+rVV10, on the lowest structures that a search on learned potentials and DFT's relaxations found. A mean or a change counts from the starting surface. RPBE and rev-vdW-DF2 are single points on the r²SCAN+rVV10 structures and lattice, and of those only rev-vdW-DF2 has dispersion. The cell keeps the untreated lattice, so a modified layer can be strained. Energies have no zero-point, thermal or spin–orbit terms, and none is a barrier. Against measurements, r²SCAN+rVV10 overbound atoms on metals by a mean 12% of their bonds (28% for halogens), where RPBE erred by 5%, and its shifts of levels were off by 38%. Both missed our marks. A rebuilt layer's shift of levels depends on the structure that its search ended in, which all the methods share. In 76 such layers a second search moved it by a mean 22% (0.24 eV) in r²SCAN+rVV10, and by up to 2 eV, with a change of sign. It moved 78 plain overlayers' shifts by a mean 4%, and seven of those by 0.05 to 0.5 eV."}], "members": [{"member": "1.3 per nm², or 1/12 for each (1×1) cell of the unreconstructed face", "r²SCAN+rVV10": 0.09, "RPBE": 0.07, "rev-vdW-DF2": 0.07}, {"member": "3.9 per nm², or 1/4 for each (1×1) cell of the unreconstructed face", "r²SCAN+rVV10": 0.33, "RPBE": 0.28, "rev-vdW-DF2": 0.28}, {"member": "5.2 per nm², or 1/3 for each (1×1) cell of the unreconstructed face", "r²SCAN+rVV10": 0.38, "RPBE": 0.31, "rev-vdW-DF2": 0.31}, {"member": "7.9 per nm², or 1/2 for each (1×1) cell of the unreconstructed face", "r²SCAN+rVV10": 0.47, "RPBE": 0.38, "rev-vdW-DF2": 0.38}, {"member": "11.8 per nm², or 3/4 for each (1×1) cell of the unreconstructed face", "r²SCAN+rVV10": 0.84, "RPBE": 0.72, "rev-vdW-DF2": 0.73}, {"member": "15.7 per nm², or 1 for each (1×1) cell of the unreconstructed face", "r²SCAN+rVV10": 1.09, "RPBE": 0.98, "rev-vdW-DF2": 0.94}, {"member": "23.6 per nm², or 3/2 for each (1×1) cell of the unreconstructed face", "note": "Its own record lists a doubt.", "r²SCAN+rVV10": 0.21, "RPBE": 0.13, "rev-vdW-DF2": 0.14}], "agreement": {"margin": 0.03, "all methods": {"on_each_member's_sign": {"agree": 7, "disagree": 0}, "on_each_pair's_order": {"agree": 20, "disagree": 0, "too_close_to_tell": 1}}, "RPBE against r²SCAN+rVV10": {"on_each_member's_sign": {"agree": 7, "disagree": 0}, "on_each_pair's_order": {"agree": 20, "disagree": 0, "too_close_to_tell": 1}, "mean_difference": -0.0771, "mean_absolute_difference_as_percent_of_the_mean_size": 15.8, "mean_absolute_difference_in_changes_between_members_as_percent_of_their_mean_size": 10.0}, "rev-vdW-DF2 against r²SCAN+rVV10": {"on_each_member's_sign": {"agree": 7, "disagree": 0}, "on_each_pair's_order": {"agree": 20, "disagree": 0, "too_close_to_tell": 1}, "mean_difference": -0.08, "mean_absolute_difference_as_percent_of_the_mean_size": 16.4, "mean_absolute_difference_in_changes_between_members_as_percent_of_their_mean_size": 12.0}}}, {"quantity": "the energy to take off Ir(g), in eV", "methods_and_checks": ["r²SCAN+rVV10. Each value is one local removal from the lowest structure that a search found, with ligands from within 5 Å. What stays behind was only relaxed, so a value is an upper bound, and can jump by several eV between members with the atom that was within reach and how well its hole heals. All the methods share those structures, so their agreement doesn't make such a jump a trend in etching. None has been checked against a measurement. RPBE and rev-vdW-DF2 are single points on the r²SCAN+rVV10 structures and lattice, and of those only rev-vdW-DF2 has dispersion. The cell keeps the untreated lattice, so a modified layer can be strained. Energies have no zero-point, thermal or spin–orbit terms, and none is a barrier."], "members": [{"member": "1.3 per nm², or 1/12 for each (1×1) cell of the unreconstructed face", "note": "Bonds cut: 9 Ir–Ir and 1 Ir–O.", "r²SCAN+rVV10": 9.12, "RPBE": 7.74, "rev-vdW-DF2": 9.1}, {"member": "3.9 per nm², or 1/4 for each (1×1) cell of the unreconstructed face", "note": "Bonds cut: 9 Ir–Ir and 1 Ir–O.", "r²SCAN+rVV10": 8.87, "RPBE": 7.45, "rev-vdW-DF2": 8.84}, {"member": "5.2 per nm², or 1/3 for each (1×1) cell of the unreconstructed face", "note": "Bonds cut: 9 Ir–Ir and 2 Ir–O.", "r²SCAN+rVV10": 8.67, "RPBE": 7.18, "rev-vdW-DF2": 8.63}, {"member": "7.9 per nm², or 1/2 for each (1×1) cell of the unreconstructed face", "note": "Bonds cut: 9 Ir–Ir and 2 Ir–O.", "r²SCAN+rVV10": 8.53, "RPBE": 7.02, "rev-vdW-DF2": 8.45}, {"member": "11.8 per nm², or 3/4 for each (1×1) cell of the unreconstructed face", "note": "Bonds cut: 8 Ir–Ir and 2 Ir–O.", "r²SCAN+rVV10": 7.96, "RPBE": 6.33, "rev-vdW-DF2": 7.87}, {"member": "23.6 per nm², or 3/2 for each (1×1) cell of the unreconstructed face", "note": "Bonds cut: 4 Ir–Ir and 3 Ir–O. Its own record lists a doubt.", "r²SCAN+rVV10": 8.1, "RPBE": 6.34, "rev-vdW-DF2": 7.91}], "agreement": {"margin": 0.03, "all methods": {"on_each_member's_sign": {"agree": 6, "disagree": 0}, "on_each_pair's_order": {"agree": 14, "disagree": 0, "too_close_to_tell": 1}}, "RPBE against r²SCAN+rVV10": {"on_each_member's_sign": {"agree": 6, "disagree": 0}, "on_each_pair's_order": {"agree": 14, "disagree": 0, "too_close_to_tell": 1}, "mean_difference": -1.53, "mean_absolute_difference_as_percent_of_the_mean_size": 17.9, "mean_absolute_difference_in_changes_between_members_as_percent_of_their_mean_size": 30.9}, "rev-vdW-DF2 against r²SCAN+rVV10": {"on_each_member's_sign": {"agree": 6, "disagree": 0}, "on_each_pair's_order": {"agree": 15, "disagree": 0}, "mean_difference": -0.075, "mean_absolute_difference_as_percent_of_the_mean_size": 0.9, "mean_absolute_difference_in_changes_between_members_as_percent_of_their_mean_size": 13.0}}}, {"quantity": "the energy to take off IrO₂(g), in eV", "methods_and_checks": ["r²SCAN+rVV10. Each value is one local removal from the lowest structure that a search found, with ligands from within 5 Å. What stays behind was only relaxed, so a value is an upper bound, and can jump by several eV between members with the atom that was within reach and how well its hole heals. All the methods share those structures, so their agreement doesn't make such a jump a trend in etching. None has been checked against a measurement. RPBE and rev-vdW-DF2 are single points on the r²SCAN+rVV10 structures and lattice, and of those only rev-vdW-DF2 has dispersion. The cell keeps the untreated lattice, so a modified layer can be strained. Energies have no zero-point, thermal or spin–orbit terms, and none is a barrier."], "members": [{"member": "3.9 per nm², or 1/4 for each (1×1) cell of the unreconstructed face", "note": "Bonds cut: 9 Ir–Ir and 5 Ir–O. It had 1 of its 2 ligands, and took 1 from other atoms. With the rest in its lowest known form it would be 7.20 eV in r²SCAN+rVV10.", "r²SCAN+rVV10": 7.5, "RPBE": 5.08, "rev-vdW-DF2": 6.76}, {"member": "5.2 per nm², or 1/3 for each (1×1) cell of the unreconstructed face", "note": "Bonds cut: 9 Ir–Ir and 5 Ir–O. It had 1 of its 2 ligands, and took 1 from other atoms.", "r²SCAN+rVV10": 7.12, "RPBE": 4.61, "rev-vdW-DF2": 6.36}, {"member": "7.9 per nm², or 1/2 for each (1×1) cell of the unreconstructed face", "note": "Bonds cut: 9 Ir–Ir and 5 Ir–O. It had 1 of its 2 ligands, and took 1 from other atoms. With the rest in its lowest known form it would be 6.18 eV in r²SCAN+rVV10.", "r²SCAN+rVV10": 6.52, "RPBE": 3.9, "rev-vdW-DF2": 5.74}, {"member": "11.8 per nm², or 3/4 for each (1×1) cell of the unreconstructed face", "note": "Bonds cut: 9 Ir–Ir and 4 Ir–O. It had 1 of its 2 ligands, and took 1 from other atoms.", "r²SCAN+rVV10": 5.01, "RPBE": 2.72, "rev-vdW-DF2": 4.36}, {"member": "15.7 per nm², or 1 for each (1×1) cell of the unreconstructed face", "note": "Bonds cut: 4 Ir–O. It had 2 of its 2 ligands already.", "r²SCAN+rVV10": 3.95, "RPBE": 2.06, "rev-vdW-DF2": 3.49}, {"member": "23.6 per nm², or 3/2 for each (1×1) cell of the unreconstructed face", "note": "Bonds cut: 2 Ir–Ir and 6 Ir–O. It had 2 of its 2 ligands already. Its own record lists a doubt.", "r²SCAN+rVV10": 5.41, "RPBE": 2.31, "rev-vdW-DF2": 4.59}], "agreement": {"margin": 0.03, "all methods": {"on_each_member's_sign": {"agree": 6, "disagree": 0}, "on_each_pair's_order": {"agree": 14, "disagree": 1}}, "RPBE against r²SCAN+rVV10": {"on_each_member's_sign": {"agree": 6, "disagree": 0}, "on_each_pair's_order": {"agree": 14, "disagree": 1}, "mean_difference": -2.47, "mean_absolute_difference_as_percent_of_the_mean_size": 41.8, "mean_absolute_difference_in_changes_between_members_as_percent_of_their_mean_size": 28.3}, "rev-vdW-DF2 against r²SCAN+rVV10": {"on_each_member's_sign": {"agree": 6, "disagree": 0}, "on_each_pair's_order": {"agree": 15, "disagree": 0}, "mean_difference": -0.702, "mean_absolute_difference_as_percent_of_the_mean_size": 11.9, "mean_absolute_difference_in_changes_between_members_as_percent_of_their_mean_size": 8.8}}}, {"quantity": "the energy to take off IrO₃(g), in eV", "methods_and_checks": ["r²SCAN+rVV10. Each value is one local removal from the lowest structure that a search found, with ligands from within 5 Å. What stays behind was only relaxed, so a value is an upper bound, and can jump by several eV between members with the atom that was within reach and how well its hole heals. All the methods share those structures, so their agreement doesn't make such a jump a trend in etching. None has been checked against a measurement. RPBE and rev-vdW-DF2 are single points on the r²SCAN+rVV10 structures and lattice, and of those only rev-vdW-DF2 has dispersion. The cell keeps the untreated lattice, so a modified layer can be strained. Energies have no zero-point, thermal or spin–orbit terms, and none is a barrier."], "members": [{"member": "3.9 per nm², or 1/4 for each (1×1) cell of the unreconstructed face", "note": "Bonds cut: 9 Ir–Ir and 8 Ir–O. It had 1 of its 3 ligands, and took 2 from other atoms.", "r²SCAN+rVV10": 7.36, "RPBE": 4.62, "rev-vdW-DF2": 6.58}, {"member": "5.2 per nm², or 1/3 for each (1×1) cell of the unreconstructed face", "note": "Bonds cut: 9 Ir–Ir and 9 Ir–O. It had none of its 3 ligands, and took 3 from other atoms. With the rest in its lowest known form it would be 6.88 eV in r²SCAN+rVV10.", "r²SCAN+rVV10": 7.19, "RPBE": 4.33, "rev-vdW-DF2": 6.35}, {"member": "7.9 per nm², or 1/2 for each (1×1) cell of the unreconstructed face", "note": "Bonds cut: 9 Ir–Ir and 8 Ir–O. It had 1 of its 3 ligands, and took 2 from other atoms. With the rest in its lowest known form it would be 6.05 eV in r²SCAN+rVV10.", "r²SCAN+rVV10": 6.46, "RPBE": 3.47, "rev-vdW-DF2": 5.59}, {"member": "11.8 per nm², or 3/4 for each (1×1) cell of the unreconstructed face", "note": "Bonds cut: 8 Ir–Ir and 6 Ir–O. It had 2 of its 3 ligands, and took 1 from other atoms. With the rest in its lowest known form it would be 3.63 eV in r²SCAN+rVV10.", "r²SCAN+rVV10": 4.18, "RPBE": 1.41, "rev-vdW-DF2": 3.4}, {"member": "15.7 per nm², or 1 for each (1×1) cell of the unreconstructed face", "note": "Bonds cut: 5 Ir–O. It had 3 of its 3 ligands already. With the rest in its lowest known form it would be 1.82 eV in r²SCAN+rVV10.", "r²SCAN+rVV10": 2.9, "RPBE": 0.62, "rev-vdW-DF2": 2.37}, {"member": "23.6 per nm², or 3/2 for each (1×1) cell of the unreconstructed face", "note": "Bonds cut: 7 Ir–O and 2 Ir–Ir. It had 3 of its 3 ligands already. Its own record lists a doubt.", "r²SCAN+rVV10": 5.06, "RPBE": 1.33, "rev-vdW-DF2": 4.11}], "agreement": {"margin": 0.03, "all methods": {"on_each_member's_sign": {"agree": 6, "disagree": 0}, "on_each_pair's_order": {"agree": 14, "disagree": 1}}, "RPBE against r²SCAN+rVV10": {"on_each_member's_sign": {"agree": 6, "disagree": 0}, "on_each_pair's_order": {"agree": 14, "disagree": 1}, "mean_difference": -2.89, "mean_absolute_difference_as_percent_of_the_mean_size": 52.4, "mean_absolute_difference_in_changes_between_members_as_percent_of_their_mean_size": 24.7}, "rev-vdW-DF2 against r²SCAN+rVV10": {"on_each_member's_sign": {"agree": 6, "disagree": 0}, "on_each_pair's_order": {"agree": 15, "disagree": 0}, "mean_difference": -0.792, "mean_absolute_difference_as_percent_of_the_mean_size": 14.3, "mean_absolute_difference_in_changes_between_members_as_percent_of_their_mean_size": 7.4}}}]}